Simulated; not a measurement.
{"formula": "Y3AsSe2", "space_group": "Immm", "property": "relaxed structure and formation energy", "method": {"name": "r²SCAN", "program": "dft", "known_error": "On compounds other than oxides and halides in our tests, it missed measured formation enthalpies by 0.06 eV per atom and volumes by 1.6% on average. Its competing phases and elements may have used any of our builds. Put on one zero, their energies agreed within 0.13 meV per atom in nine of ten, but about one magnetic run in fifty ended in another state."}, "notes": ["A learned potential took the relaxation's first steps, and DFT finished it. No distortion of lower symmetry was looked for, except any that an order of spins or orbitals brings, so the crystal may be unstable against one.", "The hull is built from a list of measured and predicted phases of these elements, in the same method. Most of those were relaxed by a learned potential and then loosely by DFT, which in a few left the potential's cell as it was.", "In our tests the cohesive energies of 22 transition metals missed by 0.4 eV per atom on average, and a compound carries its elements' errors in proportion.", "The states at the Fermi level are averaged over about 0.1 eV.", "A label such as Y1 counts that element's sites, in the structure's order.", "The formation energy is relative to hcp Y (ferromagnetic in r²SCAN, unlike the real metal; the moments lower that metal by about 40 meV per Y atom), black As (not its usual form) and trigonal Se.", "Our list of phases has no other structure of this formula, so none was compared."], "structure": {"cell": {"a": 4.09, "b": 5.769, "c": 12.31}, "sites": [["Y", "2a", 0, 0, 0], ["Y", "4i", 0, 0, 0.3414], ["As", "2d", 0.5, 0, 0.5], ["Se", "4j", 0.5, 0, 0.1687]], "relaxed_in": "r²SCAN", "before_relaxation": {"source": "a calculated one from the Alexandria database", "space_group": "Immm", "cell": {"a": 4.091, "b": 5.782, "c": 12.374}, "sites": [["Y", "2a", 0, 0, 0], ["Y", "4i", 0, 0, 0.3409], ["As", "2d", 0.5, 0, 0.5], ["Se", "4j", 0.5, 0, 0.1687]]}}, "values": {"formation_energy_eV_per_atom": -2.0, "energy_above_hull_meV_per_atom": 0, "cohesive_energy_eV_per_atom": 5.38, "band_gap_eV": 0.0, "states_at_fermi_level_per_eV_per_atom": 0.39, "unenhanced_sommerfeld_coefficient_mJ_per_K2_per_mol_of_atoms": 0.93, "density_g_per_cm3": 5.71, "volume_Å3_per_atom": 24.2, "magnetic_order": "none", "dimensions_of_bonding": 3, "is_polar": false, "nearest_neighbours_Å": {"Y–As": 2.83, "Y–Se": 2.89}, "neighbours": {"Y1": "2 As at 2.88 Å and 4 Se at 2.91 Å [YAs₂Se₄ octahedron]", "Y2": "2 As at 2.83 Å and 4 Se (2 at 2.89 and 2 at 2.95 Å) [YAs₂Se₄ octahedron]", "As": "6 Y (4 at 2.83 and 2 at 2.88 Å)", "Se": "6 Y (2 at 2.89, 2 at 2.91 and 2 at 2.95 Å)"}, "shortest_distances_of_other_pairs_Å": {"Y–Y": 3.91}, "lowest_mixture_of_other_formulas": [{"formula": "Y8As3Se5", "space_group": "R-3m", "share_of_atoms": 0.667, "formation_energy_eV_per_atom": -1.996, "structure_is_by_analogy": true}, {"formula": "Y4AsSe3", "space_group": "Cmmm", "share_of_atoms": 0.333, "formation_energy_eV_per_atom": -2.005, "structure_is_from": "Alexandria"}], "energy_above_that_mixture_meV_per_atom": -1}, "notes_on_the_results": {"notes": ["Through its 2 As and 4 Se, each Y shares edges with 12 Y, and corners with 6 Y (Y–As/Se–Y 175 to 180°).", "The relaxed crystal is itself among the listed phases, one from Alexandria.", "No lower state came from starting with parallel spins."]}, "run_times": {"relaxation_and_ground_state": ["The learned potential PET-MAD, first guess at the structure, which DFT may not use (6 atoms): 12 s on 4 vCPUs (AMD EPYC).", "r²SCAN single point, 5 runs (6 atoms): from 7 s (240 k-points, light settings) to 14 s (576 k-points) on 4 vCPUs (AMD EPYC), summing to 53 s.", "r²SCAN relaxation (6 atoms, 243 k-points, 4 steps): 13 s on 4 vCPUs (AMD EPYC).", "r²SCAN relaxation (6 atoms, 576 k-points, 3 steps): 10 s on 16 vCPUs (AMD EPYC).", "r²SCAN single point with band energies (6 atoms, 320 k-points, bands at 249 k-points): 6 s on 16 vCPUs (AMD EPYC).", "Together these used 9.5 vCPU-minutes."]}}